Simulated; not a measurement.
{"formula": "YNi2GeP", "space_group": "I4mm", "property": "plasma frequency and Fermi velocity", "method": {"name": "r²SCAN", "program": "The DFT code and BoltzTraP2 26.3.1", "known_error": "In our tests on 28 metals, its plasma frequencies missed the measured ones by 13% in the median and were mostly too high, most of all in the magnets Fe and FeSn, at 1.7 and 2.6 times the measured."}, "notes": ["BoltzTraP2 interpolated the bands from 264 irreducible k-points. The sums over the Fermi surface are at 300 K, without spin–orbit coupling. The plasma frequency is Drude's, unscreened. All electrons are taken to have one mean free path λ, which isn't calculated. Correlations that make electrons heavier are left out."], "structure": {"cell": {"a": 3.931, "c": 9.623}, "sites": [["Y", "2a", 0, 0, 0], ["Ni", "4b", 0, 0.5, 0.2409], ["Ge", "2a", 0, 0, 0.3738], ["P", "2a", 0, 0, 0.6272]], "relaxed_in": "r²SCAN", "starting_structure": "a calculated one from the Open Quantum Materials Database"}, "values": {"plasma_frequency_eV": 4.78, "rms_fermi_velocity_1e5_m_per_s": 5.56, "resistivity_times_mean_free_path_1e-16_ohm_m2": 12.3, "lowest_plasma_frequency_eV": 4.18, "highest_plasma_frequency_eV": 5.79, "resistivity_times_mean_free_path_along_best_axis_1e-16_ohm_m2": 9.12, "resistivity_times_mean_free_path_along_worst_axis_1e-16_ohm_m2": 14.9}, "ground_state": {"method": "r²SCAN", "program": "dft", "energy_above_hull_meV_per_atom": 4, "magnetic_order": "none"}, "notes_on_the_results": {"notes": ["The plasma frequency is 4.18 eV in the ab plane and 5.79 along c, with a root mean square of 4.78. On their own k-mesh, these sums have 0.42 states per eV and atom at the Fermi level.", "The resistivity times λ is 14.9 × 10⁻¹⁶ Ω m² in the ab plane and 9.12 along c, with a harmonic mean of 12.3."]}, "run_times": {"this_property": ["r²SCAN single point with band energies, 3 runs (5 atoms, 576 k-points): from 10 s (bands at 100 k-points) to 16 s (bands at 320 k-points) on 4 vCPUs (AMD EPYC), summing to 42 s.", "BoltzTraP2, band interpolation and Boltzmann transport, 2 runs (5 atoms, 3 bands): 6 s (264 irreducible k-points) and 7 s (100 irreducible k-points) on 4 vCPUs (Intel Xeon).", "Together these used 3.7 vCPU-minutes."]}}